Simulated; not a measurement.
{"material": "amorphous Si₇₄B₂₆ oxynitride with 47% N", "family": "silicate glasses and oxynitrides", "design": {"base": "Si", "second": "B", "second_percent": 26, "third": null, "third_percent": 0, "fourth": null, "fourth_percent": 0, "nitrogen": 47}, "nominal_atomic_percent": {"B": 10.34, "N": 28.31, "O": 31.92, "Si": 29.43}, "method": "One cell of this glass, which learned potentials quenched from the melt and DFT then relaxed. One cell's values scatter about the glass's. Springs kept the hot anions from pairing. So fast a quench leaves more disorder than a real glass has, and the composition may really crystallise or unmix. VASP then calculated the cells in r²SCAN+rVV10 at one k-point, without spin. A cell counts as relaxed if no force is over 0.15 eV/Å. A learned potential proposes how the ions follow a strain or a field, and directions in which it slides are pinned. That can leave one cell's modulus a fifth too high. The moduli are Voigt's averages, an upper bound. Neighbours are counted within 1.32 times the cation's usual distance to its three nearest anions, and their means are over the cations. The mean bond length averages each kind of bond's median. The formation energy is from the elements' crystals and molecules, whose runs had their own cutoff and k-meshes, with no correction. The electrons' responses are plain r²SCAN's. The spectrum is of independent electrons on a finer mesh, with the empty bands raised by HSE06's shift. Tauc's line is fitted where α is 30,000 to 200,000 per cm, and no gap is given where it ends well below the cells' lowest transitions. The index is at 633 nm, from ε∞ in a finite field, with that spectrum's dispersion.", "check_against_measurements": {"summary": "Against measurements on dense films and bulk glasses of oxides and oxynitrides, this method's mean error, and its root-mean-square error in a change, were: density 1% low and 5% (45 cases); Young's modulus 18% low and 21% (29 cases); index 1% high and 3% (34 cases); dielectric constant κ 3% low and 37% (76 cases); Tauc gap 13% low and 23% (31 cases, and 1 with no value). Over amorphous materials of all sorts, they were 1% high and 2% for 50 bond lengths, and 1% high and 13% for 53 coordination numbers. No formation energy or thermal conductivity was compared.", "properties": {"density": {"bar": "met", "least_change_taken_as_resolved": "12%"}, "Young's modulus": {"bar": "missed, with an error in a change of 21% (23% among films), against a bar of 11% and 64% for predicting no change", "least_change_taken_as_resolved": "26%"}, "refractive index": {"bar": "missed, with an error in a change of 4.1% among films, against a bar of 3.5% and 19% for predicting no change", "least_change_taken_as_resolved": "7%"}, "dielectric constant κ": {"bar": "missed, with an error in a change of 37% (45% among films), against a bar of 15% and 90% for predicting no change", "least_change_taken_as_resolved": "57%"}, "Tauc gap": {"bar": "missed, with an error in a change of 23%, against a bar of 9% and 39% for predicting no change", "least_change_taken_as_resolved": "26%"}, "mean bond length": {"bar": "missed, with an error in a change of 2.7% among films, against a bar of 2% and 22% for predicting no change", "least_change_taken_as_resolved": "4%"}, "mean coordination number": {"bar": "missed, with an error in a change of 13% (15% among films), against a bar of 10% and 69% for predicting no change", "least_change_taken_as_resolved": "17%"}}}, "caution": "Some of these results are doubtful; see the notes after them.", "atoms_in_the_cell": {"B": 10, "N": 28, "O": 33, "Si": 30}, "density_g_per_cm3": 2.574, "youngs_modulus_gpa": 136.528, "mean_coordination": 3.725, "mean_bond_length_angstrom": 1.634, "formation_energy_ev_per_atom": -1.911, "static_dielectric_constant": 5.492, "refractive_index": 1.729, "tauc_gap_ev": 5.358, "bulk_modulus_gpa": 86.699, "shear_modulus_gpa": 55.161, "electronic_dielectric_constant": 2.932, "hse06_gap_between_levels_at_gamma_ev": 4.023, "failures": [], "structure_from_the_learned_potential": {"cubic_cell_side_angstrom": 10.665, "positions_angstrom": {"B": [[8.371, 3.116, 3.932], [7.271, 1.074, 3.996], [4.978, 0.955, 1.326], [0.213, 9.075, 5.657], [8.604, 9.587, 4.982], [0.111, 3.956, 3.645], [4.544, 5.068, 4.389], [6.655, 3.909, 8.596], [8.049, 7.384, 6.043], [5.126, 4.476, 6.742]], "N": [[3.681, 2.118, 3.479], [10.575, 6.136, 8.28], [3.647, 10.095, 9.045], [1.557, 9.273, 5.129], [9.699, 10.15, 0.639], [8.224, 8.194, 4.823], [5.894, 1.532, 4.592], [0.006, 7.695, 10.665], [9.173, 5.415, 10.612], [5.503, 8.041, 8.892], [7.317, 4.011, 1.419], [3.318, 8.371, 2.762], [9.52, 3.486, 7.413], [5.137, 8.768, 0.518], [6.571, 5.148, 9.318], [4.962, 10.613, 2.397], [1.333, 3.682, 3.333], [5.161, 4.479, 3.196], [5.682, 10.456, 7.134], [3.807, 6.261, 4.512], [7.429, 6.016, 3.535], [2.694, 0.527, 7.083], [7.568, 10.604, 4.786], [8.446, 5.979, 6.172], [8.056, 1.923, 3.15], [4.642, 4.078, 5.457], [4.763, 5.783, 7.246], [9.452, 4.077, 3.947]], "O": [[5.963, 3.661, 7.426], [6.067, 1.725, 1.201], [1.416, 7.051, 3.494], [1.557, 1.257, 4.689], [1.933, 1.479, 9.512], [1.357, 5.38, 10.43], [9.218, 1.005, 8.86], [10.609, 8.036, 6.452], [0.342, 5.432, 6.007], [4.389, 1.915, 8.725], [7.713, 1.574, 6.847], [2.647, 7.925, 10.017], [7.304, 8.064, 7.032], [1.667, 9.932, 0.506], [3.889, 1.149, 0.565], [7.192, 10.362, 10.051], [3.251, 3.599, 10.622], [4.644, 8.19, 6.261], [0.566, 9.466, 2.72], [4.031, 5.911, 9.911], [8.745, 8.092, 2.199], [1.171, 1.274, 2.091], [7.97, 8.062, 10.447], [7.404, 3.68, 4.764], [9.856, 9.959, 5.345], [3.128, 5.75, 1.715], [8.573, 1.786, 0.527], [2.372, 7.005, 6.887], [6.5, 6.204, 1.073], [3.804, 10.415, 4.856], [7.439, 2.906, 9.066], [6.136, 8.288, 2.974], [0.956, 9.597, 8.767]], "Si": [[3.365, 2.112, 10.031], [8.244, 5.133, 4.724], [6.587, 8.842, 10.247], [5.819, 8.691, 7.239], [1.228, 8.728, 10.163], [2.953, 6.678, 3.029], [1.914, 2.129, 3.341], [0.786, 6.702, 6.927], [4.06, 8.702, 9.854], [6.495, 5.16, 2.353], [7.51, 2.378, 1.54], [9.295, 8.425, 0.706], [6.678, 0.695, 6.072], [2.888, 5.185, 0.178], [4.976, 3.05, 4.156], [10.545, 6.04, 10.006], [2.331, 0.084, 5.496], [7.623, 7.679, 3.299], [2.066, 0.1, 8.635], [8.594, 2.314, 8.034], [4.519, 0.686, 3.802], [5.253, 6.128, 8.881], [8.683, 0.462, 10.293], [3.809, 6.788, 6.186], [4.85, 8.936, 2.207], [0.549, 10.55, 1.511], [4.288, 0.493, 7.889], [9.781, 5.047, 7.132], [1.728, 8.671, 3.511], [7.586, 5.21, 0.135]]}}, "structure_relaxed_by_dft": {"cubic_cell_side_angstrom": 10.647, "positions_angstrom": {"B": [[8.367, 3.083, 3.937], [7.243, 1.049, 3.971], [4.988, 0.943, 1.321], [0.192, 9.073, 5.672], [8.577, 9.561, 4.969], [0.118, 3.961, 3.642], [4.517, 5.06, 4.383], [6.646, 3.893, 8.561], [8.069, 7.37, 6.034], [5.085, 4.456, 6.73]], "N": [[3.676, 2.115, 3.456], [10.596, 6.106, 8.271], [3.637, 10.066, 9.017], [1.532, 9.276, 5.136], [9.668, 10.132, 0.638], [8.239, 8.159, 4.806], [5.874, 1.531, 4.589], [10.646, 7.681, 10.645], [9.159, 5.399, 10.588], [5.502, 8.029, 8.868], [7.303, 4.001, 1.408], [3.291, 8.37, 2.762], [9.534, 3.469, 7.363], [5.125, 8.741, 0.52], [6.566, 5.131, 9.292], [4.983, 10.591, 2.397], [1.34, 3.7, 3.313], [5.148, 4.47, 3.197], [5.683, 10.454, 7.129], [3.793, 6.259, 4.51], [7.406, 5.981, 3.541], [2.695, 0.554, 7.072], [7.524, 10.553, 4.753], [8.438, 5.957, 6.181], [8.032, 1.909, 3.143], [4.592, 4.062, 5.453], [4.745, 5.772, 7.236], [9.439, 4.061, 3.951]], "O": [[5.937, 3.639, 7.402], [6.079, 1.712, 1.188], [1.389, 7.046, 3.499], [1.552, 1.27, 4.669], [1.927, 1.487, 9.511], [1.362, 5.381, 10.43], [9.222, 0.992, 8.828], [10.58, 8.028, 6.468], [0.367, 5.441, 5.986], [4.393, 1.92, 8.73], [7.747, 1.553, 6.803], [2.634, 7.907, 9.997], [7.331, 8.089, 7.016], [1.658, 9.918, 0.513], [3.889, 1.141, 0.57], [7.175, 10.351, 10.03], [3.251, 3.597, 10.635], [4.681, 8.18, 6.231], [0.541, 9.462, 2.725], [4.037, 5.905, 9.912], [8.699, 8.078, 2.18], [1.155, 1.288, 2.078], [7.954, 8.042, 10.395], [7.394, 3.646, 4.776], [9.807, 9.957, 5.388], [3.129, 5.749, 1.733], [8.581, 1.801, 0.501], [2.383, 7.041, 6.882], [6.493, 6.197, 1.07], [3.785, 10.394, 4.84], [7.446, 2.894, 9.02], [6.106, 8.247, 2.987], [0.945, 9.593, 8.753]], "Si": [[3.361, 2.114, 10.029], [8.23, 5.103, 4.733], [6.571, 8.827, 10.225], [5.839, 8.692, 7.224], [1.219, 8.717, 10.147], [2.933, 6.679, 3.043], [1.907, 2.144, 3.324], [0.803, 6.705, 6.923], [4.047, 8.684, 9.838], [6.476, 5.142, 2.346], [7.518, 2.37, 1.532], [9.265, 8.404, 0.695], [6.681, 0.694, 6.049], [2.889, 5.183, 0.199], [4.964, 3.042, 4.163], [10.533, 6.023, 9.993], [2.317, 0.101, 5.492], [7.6, 7.644, 3.301], [2.057, 0.113, 8.619], [8.606, 2.302, 7.997], [4.507, 0.682, 3.792], [5.245, 6.117, 8.865], [8.671, 0.466, 10.263], [3.815, 6.797, 6.174], [4.836, 8.917, 2.212], [0.532, 10.541, 1.509], [4.289, 0.502, 7.885], [9.789, 5.038, 7.114], [1.704, 8.672, 3.522], [7.572, 5.195, 0.127]]}}, "notes_on_the_results": {"known_limit": "Over the 6 cells of amorphous Si₇₄B₂₆ oxynitride with 47% N, 6 of the 62 B atoms have only two neighbours. The learned potential's fast quench often leaves such atoms, so boron's coordination here, and the properties that depend on it, needn't be a real glass's."}, "run_times": ["melt and quench on the learned potential PET-MAD-S 1.6 (with VASP's single points, to correct its pressure), 6 runs (98 to 103 atoms): 2,942 to 7,975 s each on 4 vCPUs (AMD EPYC, Intel Xeon).", "r²SCAN+rVV10 relaxation in VASP, 6 runs (98 to 103 atoms): 230 to 514 s each on 16 vCPUs (AMD EPYC).", "r²SCAN response to a field in VASP, 4 runs (98 to 103 atoms): 885 to 1,419 s each on 16 vCPUs (AMD EPYC).", "r²SCAN+rVV10 force constants in VASP, 4 runs (98 to 103 atoms): 356 to 601 s each on 16 vCPUs (AMD EPYC).", "r²SCAN+rVV10 elastic constants in VASP, 6 runs (98 to 103 atoms): 553 to 1,017 s each on 16 vCPUs (AMD EPYC, Intel Xeon).", "HSE06 levels in VASP, 4 runs (98 to 103 atoms): 78 to 145 s each on 16 vCPUs (AMD EPYC, Intel Xeon).", "r²SCAN optical spectrum in VASP, 4 runs (98 to 103 atoms): 316 to 578 s each on 16 vCPUs (AMD EPYC)."]}